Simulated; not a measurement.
{"formula": "InAl3N4", "space_group": "Cm", "property": "point defect", "of": {"defect": "N on In's site"}, "method": {"name": "DD-RSH-CAM supercell at one k-point, with the atoms held where r²SCAN left them after a search in PBEsol, and corrected for its size", "program": "VASP 6.6.1, with our DFT code for the band gap and the permittivities, and pydefect 0.10.1 for the correction", "known_error": "This sort of defect wasn't checked systematically, but donors' levels deeper than 0.1 eV were 0.4 eV from measured ones on average, and anion vacancies' 0.2 eV."}, "notes": ["Charges from +2 to −2 were calculated, in a supercell of 72 atoms whose images lie 9.6 Å apart. There, at one mean-value k-point, away from Γ, VASP relaxed 17 defect structures with PBEsol, and then, with r²SCAN, the best at each charge that the defect held. A relaxation stops, often at its first step in the second functional, once it is predicted to gain under 4 meV more in the first or 8 meV in the second, and that gain is counted. One that runs out of steps may have up to 50 meV left. The size correction (after Kumagai and Oba) uses a static permittivity of 8.7 to 9.7 by axis.", "Only the nearest neighbours are listed, so longer bonds may be left out.", "The remaining notes are on the crystal's structure and ground state.", "The gap in r²SCAN is typically 20 to 30% too narrow, by our tests."], "caution": "Some of these results are doubtful; see the notes after them.", "structure": {"cell": {"a": 11.774, "b": 3.202, "c": 5.575, "beta": 117.84}, "sites": [["In", "2a", 0, 0, 0], ["Al", "2a", 0.2443, 0, 0.5813], ["Al", "2a", 0.4968, 0, 0.5036], ["Al", "2a", 0.7546, 0, 0.0932], ["N", "2a", 0.2037, 0, 0.2049], ["N", "2a", 0.4232, 0, 0.734], ["N", "2a", 0.6861, 0, 0.6944], ["N", "2a", 0.9375, 0, 0.2983]], "relaxed_in": "r²SCAN", "starting_structure": "an ordered model of a disordered alloy, made by putting other elements into a structure from the Materials Project or the Crystallography Open Database and relaxing it with the learned potential PET-OMat"}, "values": {"host_band_gap_eV": 4.09, "stable_charges": null, "transition_levels": [{"charges": "+2/+1", "above_valence_band_eV": null, "below_conduction_band_eV": null}, {"charges": "+1/-1", "above_valence_band_eV": null, "below_conduction_band_eV": null}]}, "ground_state": {"method": "r²SCAN", "program": "our DFT code", "energy_above_hull_meV_per_atom": 85, "magnetic_order": "none"}, "repeats": [{"of": "the study of a defect in DD-RSH-CAM", "report": ["Where the record gives no value, any figure that this repeat has for it isn't a value either.", "Our DFT code repeated one DD-RSH-CAM run for each charge that counts, on the structure that was picked from VASP's runs, with its own PAW files. Counting from the valence-band top, it has (+2/+1) at 0.88 eV; (+1/0) at 2.34 eV; (0/−1) at 2.35 eV, where VASP has (+2/+1) at 0.92 eV; (+1/−1) at 2.38 eV. VASP's values are in brackets. The gap, the step from the supercell's k-point to the true valence-band top and the permittivity weren't repeated. Our DFT code's orbitals weren't examined, so VASP's runs decide which states count.", "The repeat doesn't remove any doubt that the notes give."], "run_times": {"this_calculation": ["Our DFT code, DD-RSH-CAM single point, 6 runs (72 atoms, 1 k-point): from 64 s (charged cell) to 3.7 min (spin-polarised, charged cell) on 16 vCPUs (AMD EPYC), summing to 13 min.", "pydefect, finite-size charge corrections, 4 runs: 2 s each on 4 vCPUs (Intel Xeon), summing to 8 s.", "Our DFT code, r²SCAN single point with band energies (8 atoms, 225 k-points, bands at 26 k-points): 8 s on 4 vCPUs (AMD EPYC).", "Together these used 3.5 vCPU-hours."]}}], "notes_on_the_results": {"notes": ["VASP then ran DD-RSH-CAM on five of the defect's structures and on the perfect cell, with the atoms held. Those are the states that were stable in r²SCAN or might become so, and the hybrid hasn't tested any other charge. The valence-band top is the perfect cell's highest level, moved by r²SCAN's step from its k-point to the true top, and the gap of 4.1 eV is DD-RSH-CAM's by our DFT code. DD-RSH-CAM's share of exact exchange falls from 100% at short range to 21% at long range, which is the inverse of the crystal's electronic permittivity, and is half way between at 0.3 Å.", "The study in r²SCAN has these doubts. A separate search, for the crystal's doping limits, found this defect lower, with a formation energy at the valence-band top of 3.60 eV at a charge of +2. So which charges are stable isn't settled, nor is any level or energy that this undercuts. The hybrid ran only on its structures, so a level beside a charge of +2 and +1 isn't settled here either.", "At a charge of 0 it was run only without spin, between two states that have spin. So a lower state there may have been missed, and the level that skips it isn't settled.", "As the Fermi level rises through the gap, the defect's charge seems to go from +2 to +1, then −1. (+2/+1) isn't settled, and came out 0.92 eV above the valence-band top and 3.17 eV below the conduction-band bottom. (+1/−1) isn't settled, and came out 2.38 eV above the valence-band top and 1.71 eV below the conduction-band bottom. It takes more than one electron at once, but there the charge 0 lies 0.03 eV higher, so near that a negative U isn't shown.", "Counting from the valence-band top, the study from r²SCAN's energies, in HSE06's gap of 3.5 eV, has (+2/+1) at 0.54 eV; (+1/0) at 1.65 eV; (0/−1) at 2.27 eV. That puts (+2/+1) 2.96 eV, (+1/0) 1.85 eV and (0/−1) 1.24 eV below HSE06's conduction-band bottom. Not all of that study's levels are settled.", "At a charge of +2, it has 4 N at 1.48 to 1.72 Å, where In had 4 N at 2.08 to 2.12 Å. At a charge of +1, with one unpaired electron and 61% of the atoms' spin on one N, it has 3 N at 1.45 to 1.49 Å, where In had 4 N at 2.08 to 2.12 Å, and lies 0.4 Å off the site. At a charge of −1, with one unpaired electron and 70% of the atoms' spin on one N, it has 2 N at 1.42 Å, where In had 4 N at 2.08 to 2.12 Å, and lies 1.1 Å off the site.", "At a charge of 0, DD-RSH-CAM leaves a force of 1.7 eV/Å, net of any in the perfect cell, on an atom of a localised state that misses being stable by 0.03 eV, so that state might gain up to some tenths of an eV by relaxing."]}, "run_times": {"this_property": ["Our DFT code, r²SCAN DFPT permittivity and Born charges with their ground state (8 atoms, 160 k-points, further k-points of its own for the field's response): 10 s on 16 vCPUs (AMD EPYC).", "Our DFT code, RPA@r²SCAN dielectric matrix at one q-point with its ground state (8 atoms, 6 k-points, 834 empty bands, 150 eV screening cutoff): 14 s on 4 vCPUs (AMD EPYC).", "Our DFT code, DD-RSH-CAM single point (8 atoms, 108 k-points): 23 s on 16 vCPUs (AMD EPYC).", "Our DFT code, DD-RSH-CAM's screened stand-in single point with band energies (8 atoms, 108 k-points, bands at 1 k-point): 37 s on 16 vCPUs (AMD EPYC).", "Our DFT code, r²SCAN single point (8 atoms, 96 k-points): 5 s on 4 vCPUs (AMD EPYC).", "Our DFT code, HSE06 single point with band energies (8 atoms, 108 k-points, bands at 1 k-point): 18 s on 16 vCPUs (AMD EPYC).", "Our DFT code, r²SCAN single point with band energies (8 atoms, 225 k-points, bands at 4 k-points): 6 s on 4 vCPUs (AMD EPYC).", "Our DFT code, r²SCAN DFPT Γ-point phonons, permittivity and Born charges with their ground state (8 atoms, 160 k-points, further k-points of its own for the field's response): 17 s on 16 vCPUs (AMD EPYC).", "pydefect, finite-size charge corrections, 20 runs: 2 s each on 4 vCPUs (Intel Xeon), summing to 40 s.", "Its runs, timed or not, include those on the perfect crystal, and the semilocal search for the defect's structures."]}}